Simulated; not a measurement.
{"formula": "C25H35NO4", "space_group": "P1", "property": "band gap under pressure", "method": {"name": "r²SCAN+rVV10, from cells of slightly less and more volume with the shape and atoms relaxed, at 0 K", "program": "dft", "known_error": "In our tests of r²SCAN on nine mostly stiff crystals without moments, the gap's dE/d ln V was on average 1.0 eV from the measured one and its dE/dP 7 meV per GPa, though a soft crystal's error per GPa can be many times that."}, "notes": ["Its molecules, chains or layers are only weakly bound to one another, so the modulus, and any slope per GPa, is rough.", "The remaining notes are on the crystal's structure and ground state.", "In a crystal of molecules, the gap in r²SCAN+rVV10 was typically 35 to 45% narrower than by G₀W₀ in our tests."], "caution": "Some of these results are doubtful; see the notes after them.", "structure": {"cell": {"a": 7.763, "b": 7.785, "c": 9.89, "alpha": 91.95, "beta": 106.73, "gamma": 106.75}, "sites": [["C", "1a", 0, 0, 0], ["C", "1a", 0.0046, 0.0072, 0.1529], ["C", "1a", -0.0003, 0.026, 0.4339], ["C", "1a", 0.0232, 0.6363, 0.6418], ["C", "1a", 0.1345, 0.1498, 0.2535], ["C", "1a", 0.1327, 0.1581, 0.3936], ["C", "1a", 0.1085, 0.5339, 0.5577], ["C", "1a", 0.1301, 0.8963, 0.97], ["C", "1a", 0.1815, 0.7697, 0.7616], ["C", "1a", 0.2318, 0.6903, 0.1081], ["C", "1a", 0.2549, 0.6601, 0.502], ["C", "1a", 0.3378, 0.9775, 0.0577], ["C", "1a", 0.3376, 0.891, 0.7116], ["C", "1a", 0.3851, 0.2793, 0.9653], ["C", "1a", 0.3908, 0.8498, 0.1369], ["C", "1a", 0.4164, 0.7857, 0.6241], ["C", "1a", 0.5737, 0.4122, 0.9672], ["C", "1a", 0.5614, 0.9145, 0.5685], ["C", "1a", 0.6448, 0.2091, 0.1341], ["C", "1a", 0.7044, 0.4085, 0.1156], ["C", "1a", 0.6871, 0.4219, 0.5716], ["C", "1a", 0.8693, 0.509, 0.6943], ["C", "1a", 0.876, 0.8718, 0.1945], ["C", "1a", 0.8731, 0.8817, 0.334], ["C", "1a", 0.9355, 0.3643, 0.7752], ["H", "1a", -0.0046, 0.0348, 0.5425], ["H", "1a", -0.0041, 0.4412, 0.4698], ["H", "1a", 0.051, 0.1381, 0.9754], ["H", "1a", 0.066, 0.4232, 0.863], ["H", "1a", 0.1766, 0.4495, 0.6272], ["H", "1a", 0.2328, 0.2582, 0.2221], ["H", "1a", 0.2336, 0.2701, 0.4706], ["H", "1a", 0.1885, 0.7421, 0.4287], ["H", "1a", 0.2429, 0.6953, 0.8443], ["H", "1a", 0.2796, 0.9837, 0.6455], ["H", "1a", 0.3106, 0.3477, 1.0161], ["H", "1a", 0.2925, 0.2151, 0.8592], ["H", "1a", 0.3096, 0.5826, 0.4397], ["H", "1a", 0.4522, 0.9728, 0.8041], ["H", "1a", 0.4859, 0.7018, 0.6939], ["H", "1a", 0.5282, 0.861, 0.209], ["H", "1a", 0.4922, -0.0117, 0.4892], ["H", "1a", 0.5626, 0.5463, 0.9473], ["H", "1a", 0.5762, 0.3399, 0.6113], ["H", "1a", 0.6304, 0.8406, 0.5167], ["H", "1a", 0.6243, 0.3637, 0.8856], ["H", "1a", 0.6656, 0.184, 0.245], ["H", "1a", 0.634, 0.5238, 0.515], ["H", "1a", 0.6748, 0.4865, 0.1955], ["H", "1a", 0.6703, 1.0145, 0.6533], ["H", "1a", 0.7191, 0.1344, 0.0888], ["H", "1a", 0.7075, 0.332, 0.4944], ["H", "1a", 0.7709, 0.7759, 0.3646], ["H", "1a", 0.7755, 0.7625, 0.1153], ["H", "1a", 0.8545, 0.4616, 0.1261], ["H", "1a", 0.8216, 0.8866, 0.8176], ["H", "1a", 0.8295, 0.2875, 0.8213], ["H", "1a", 0.8365, 0.5927, 0.7686], ["H", "1a", 0.9583, 0.2673, 0.7049], ["H", "1a", 0.9552, 0.7188, 0.5703], ["O", "1a", 0.0762, 0.7196, 0.0105], ["O", "1a", 0.0973, 0.8849, 0.8227], ["O", "1a", 0.2142, 0.5436, 0.1507], ["O", "1a", 0.8122, 0.9139, 0.9109], ["N", "1a", 0.4425, 0.1437, 0.0526]], "relaxed_in": "r²SCAN+rVV10", "starting_structure": "a measured one from the Crystallography Open Database"}, "values": {"gap_slope_with_pressure_meV_per_GPa": -37.1, "gap_slope_with_log_volume_eV": 0.36, "least_direct_gap_slope_with_log_volume_eV": 0.33, "hydrostatic_bulk_modulus_GPa": 9.6}, "ground_state": {"method": "r²SCAN+rVV10", "program": "dft", "energy_above_hull_meV_per_atom": 133, "band_gap_eV": 3.69, "magnetic_order": "none"}, "notes_on_the_results": {"notes": ["With 2% less and more volume (steps of 0.02 in ln V), and the shape and atoms relaxed, the pressure changes by +0.21 and −0.17 GPa, which is a bulk modulus of 9.6 GPa. Each 1% of volume changes a by 0.17%, b by 0.31% and c by 0.38%, and the angles too.", "The r²SCAN+rVV10 gap changes by −8 meV when squeezed and by +6 meV when stretched, so dE/d ln V is 0.36 eV and dE/dP is −37.1 meV per GPa.", "The least direct gap changes by −7 meV when squeezed and by +6 meV when stretched, so its dE/d ln V is 0.33 eV and its dE/dP is −34.8 meV per GPa.", "A slope of under 1 eV in the volume is within the method's error, so even its sign is unsure.", "The remaining notes are on the crystal's structure and ground state.", "Its volume ends 8% smaller than in the measured structure from which it began. The calculation leaves out thermal and zero-point expansion."]}, "run_times": {"this_property": ["r²SCAN+rVV10 relaxation in a fixed cell, 11 runs (65 atoms, 80 k-points): from 63 s (1 step) to 7.1 min (9 steps) on 16 vCPUs (Intel Xeon), summing to 40 min.", "r²SCAN+rVV10 single point with band energies, 3 runs (65 atoms, 18 k-points): from 27 s (bands at 52 k-points) to 49 s (bands at 79 k-points) on 16 vCPUs (Intel Xeon), summing to 1.8 min.", "Together these used 11 vCPU-hours."]}}